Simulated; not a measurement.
{"formula": "Cs2Mg2BiSb", "space_group": "P4mm", "property": "effective masses", "method": {"name": "r²SCAN+rVV10 without spin–orbit coupling or phonons, as the bare bands' conductivity masses, averaged over each edge's carriers at 300 K", "program": "The DFT code and BoltzTraP2 26.3.1", "known_error": "Without spin–orbit coupling, masses in compounds of Tl, Pb, Bi, Po or At can be far off, and in our tests on two lead chalcogenides were about four times the measured ones or more."}, "notes": ["A carrier's mass is the harmonic mean over directions.", "The distance to the next band is the least at one k-point, among the states within 0.1 eV of the edge.", "Spin–orbit coupling on its heavy atoms can change the masses markedly.", "Spin–orbit coupling splits a degenerate valence top, and can make the holes' density-of-states mass lighter.", "The remaining notes are on the crystal's structure and ground state.", "The ground state's two gaps alone don't show whether spin–orbit coupling has inverted the bands.", "Without spin–orbit coupling, the gap in r²SCAN+rVV10 of a compound of Pb, Bi or Po can be far wider than the real one, as it is in PbTe and Bi₂Te₃.", "With spin–orbit coupling a gap in r²SCAN+rVV10 is usually too narrow, unless the bands are inverted, so it needn't be nearer the real one than the gap without."], "values": {"electron_mass_mₑ": 0.32, "electron_masses_by_direction_mₑ": {"in the ab plane": 0.24, "along c": 1.1}, "electron_density_of_states_mass_mₑ": 0.39, "effective_density_of_conduction_states_at_300_K_per_cm3": 6e+18, "conduction_bottom_at": "Γ", "distance_to_the_next_conduction_band_eV": 0.38, "hole_mass_mₑ": 0.56, "hole_masses_by_direction_mₑ": {"in the ab plane": 0.4, "along c": 3.0}, "hole_density_of_states_mass_mₑ": 1.5, "effective_density_of_valence_states_at_300_K_per_cm3": 4.7e+19, "valence_top_at": "Z", "distance_to_the_next_valence_band_eV": 0.0}, "structure": {"cell": {"a": 4.952, "c": 8.952}, "sites": [["Cs", "1a", 0, 0, 0], ["Cs", "1b", 0.5, 0.5, 0.2835], ["Mg", "2c", 0.5, 0, 0.6463], ["Bi", "1a", 0, 0, 0.46], ["Sb", "1b", 0.5, 0.5, 0.8235]], "relaxed_in": "r²SCAN+rVV10", "starting_structure": "a calculated one from the Open Quantum Materials Database"}, "ground_state": {"method": "r²SCAN+rVV10", "program": "dft", "energy_above_hull_meV_per_atom": 1, "magnetic_order": "none"}, "notes_on_the_results": {"notes": ["Two bands meet at the valence top, to within 5 meV."]}, "run_times": {"this_property": ["r²SCAN+rVV10 single point with band energies, 3 runs (6 atoms, 75 k-points): from 11 s (bands at 1 k-point) to 18 s (bands at 88 k-points) on 4 vCPUs (Intel Xeon), summing to 45 s.", "r²SCAN+rVV10 single point with band energies, 4 runs (6 atoms, 75 k-points): from 10 s (bands at 245 k-points) to 14 s (bands at 320 k-points) on 16 vCPUs (Intel Xeon), summing to 47 s.", "BoltzTraP2, band interpolation and Boltzmann transport (6 atoms, 4 bands, 539 irreducible k-points): 10 s on 4 vCPUs (Intel Xeon).", "Together these used 16 vCPU-minutes."]}}